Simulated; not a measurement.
{"formula": "CeDyS3", "space_group": "Pnma", "property": "relaxed structure and formation energy", "method": {"name": "r²SCAN", "program": "our DFT code", "known_error": "On compounds of trivalent lanthanides with 4f in the core in our tests, it missed measured volumes by 1.5% and five formation enthalpies by 0.1 eV per atom on average."}, "notes": ["A learned potential took the relaxation's first steps, and DFT finished it. No distortion of lower symmetry was looked for, except any that an order of spins or orbitals brings, so the crystal may be unstable against one.", "The hull is built from a list of measured and predicted phases of these elements, in the same method. Most of those were relaxed by a learned potential and then loosely by DFT, which in a few left the potential's cell as it was.", "A label such as S1 counts that element's sites, in the structure's order.", "Dy is calculated as trivalent, with its 4f electrons held in the core, so their moment and levels are left out. Its PAW file is pslibrary's, regenerated with an added f projector that was set by agreement with VASP.", "Holding 4f in the core leaves false steps in formation energy from one lanthanide to the next. The energy above the hull mostly cancels these steps. r²SCAN leaves the 4f electron of trivalent Ce at the Fermi level, which can make an insulator a metal. A partly filled 4f shell has several states in r²SCAN, and a calculation can end in one that is up to 0.1 eV per atom above the lowest. A frozen 4f shell overstates the lanthanides' contraction. In our r²SCAN tests against measured cells, insulators' volumes were typically 2% too large with Pr or Nd and 1 to 2% too small with Dy to Tm, against 0.5% too large with Y, La or Lu.", "Beside the open 4f shell of trivalent Ce, Eu or Yb, the gap in r²SCAN usually opens at the 4f levels, and was 4 to 8 times too narrow in our tests on five oxides.", "r²SCAN can choose the wrong magnetic order, or give one to a crystal that really has none.", "The moment on Ce is the spin alone, without the orbital moment, which opposes the spin and is usually larger."], "caution": "Some of these results are doubtful; see the notes after them.", "values": {"formation_energy_eV_per_atom": -2.423, "energy_above_hull_meV_per_atom": 3, "band_gap_eV": 0.2, "gap_is_direct": false, "least_direct_gap_eV": 0.28, "density_g_per_cm3": 5.79, "volume_Å3_per_atom": 22.89, "magnetic_order_without_the_4f_moments_of_Dy": "ferromagnetic", "kind_of_order_is_decided_in_this_method": false, "net_moment_without_the_4f_moments_of_Dy_μB_per_formula_unit": 1.0, "dimensions_of_bonding": 3, "is_polar": false, "nearest_neighbours_Å": {"Dy–S": 2.74, "Ce–S": 2.83}, "neighbours": {"Ce": "8 S at 2.83 to 3.16 Å", "Dy": "7 S at 2.74 to 2.94 Å", "S1": "3 Dy (2 at 2.74 and 1 at 2.90 Å) and 2 Ce at 3.12 and 3.16 Å", "S2": "1 Dy at 2.79 Å and 4 Ce (2 at 2.83 and 2 at 2.97 Å)", "S3": "3 Dy (2 at 2.79 and 1 at 2.94 Å) and 2 Ce at 2.93 Å"}, "shortest_distances_of_other_pairs_Å": {"Ce–Dy": 3.88}, "lowest_mixture_of_other_formulas": [{"formula": "CeDy3S6", "space_group": "P2_1/m", "share_of_atoms": 0.667, "formation_energy_eV_per_atom": -2.429, "structure_is_by_analogy": true}, {"formula": "Ce2S3", "space_group": "Pnma", "share_of_atoms": 0.333, "formation_energy_eV_per_atom": -2.422, "structure_is_from": "the Materials Project"}], "energy_above_that_mixture_meV_per_atom": 3}, "measured": ["Measured: density 5.98 g/cm³ (Gd2S3 type, X-ray density, X-ray diffraction).", "Measured: volume 22.15 Å³/atom (diffraction)."], "structure": {"cell": {"a": 7.414, "b": 4.011, "c": 15.393}, "sites": [["Ce", "4c", 0.1425, 0.25, 0.2007], ["Dy", "4c", 0.2688, 0.25, 0.9563], ["S", "4c", 0.0122, 0.25, 0.3959], ["S", "4c", 0.1507, 0.25, 0.784], ["S", "4c", 0.3735, 0.25, 0.5618]], "relaxed_in": "r²SCAN", "before_relaxation": {"source": "a calculated one from the Materials Project", "space_group": "Pnma", "cell": {"a": 7.435, "b": 4.018, "c": 15.32}, "sites": [["Ce", "4c", 0.1399, 0.25, 0.2029], ["Dy", "4c", 0.2678, 0.25, 0.9567], ["S", "4c", 0.0141, 0.25, 0.3955], ["S", "4c", 0.1507, 0.25, 0.7834], ["S", "4c", 0.3733, 0.25, 0.5623]]}}, "notes_on_the_results": {"notes": ["Through its 8 S, Ce shares faces with 4 Ce and 1 Dy, edges with 4 Dy, and corners with 4 Ce and 5 Dy. Through its 7 S, Dy shares a face with 1 Ce, edges with 4 Ce and 6 Dy, and corners with 5 Ce.", "The formation energy is relative to fcc Ce, hcp Dy (taken without spin, though weak 5d moments would lower that metal by about 20 meV per atom in r²SCAN with 4f frozen) and orthorhombic S₈.", "Another structure of this formula, one built by analogy in space group Cmcm, lies 4 meV per atom above the crystal, which counts as a tie, and its volume is about 5% larger.", "The relaxed crystal is itself among the listed phases, one from the Materials Project, and the Materials Project or the COD lists a sample in its space group.", "The magnetic order is undecided, since the lowest states are too close to rank with confidence.", "The gap depends on the order: in r²SCAN and on the same k-points, another state, with opposed spins and no net moment, has a gap that is 0.06 eV wider.", "A distortion to a lower symmetry shifts atoms by up to 0.03 Å, which is averaged out in the structure that is given. Before that averaging, Ce has 8 S at 2.82 to 3.16 Å.", "The band gap runs from the top of the valence bands at Γ in the majority spin to the bottom of the conduction bands at Γ in the other. The least direct gap within one spin lies at Γ."]}, "run_times": {"relaxation_and_ground_state": ["The learned potential PET-OMat, first guess at the structure, which DFT may not use (20 atoms): 10 s on 4 vCPUs (AMD EPYC).", "Our DFT code, r²SCAN single point, 2 runs (20 atoms): 62 s (96 k-points, light settings) and 1.7 min (24 k-points, spin-polarised) on 4 vCPUs (AMD EPYC).", "Our DFT code, r²SCAN single point, 17 runs (spin-polarised): from 45 s (20 atoms, 96 k-points, light settings) to 9.8 min (40 atoms, 48 k-points, light settings) on 16 vCPUs, summing to 58 min.", "Our DFT code, r²SCAN relaxation, 5 runs (spin-polarised): from 3.9 min (20 atoms, 100 k-points, 7 steps) to 24 min (40 atoms, 48 k-points, 4 steps) on 16 vCPUs (AMD EPYC), summing to 70 min.", "Our DFT code, r²SCAN single point with band energies, 2 runs (20 atoms, 96 k-points, spin-polarised): 2.1 min (bands at 15 k-points) and 3.1 min (bands at 122 k-points) on 16 vCPUs (AMD EPYC).", "Together these used 36 vCPU-hours."]}}